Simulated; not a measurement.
{"formula": "LaAuN", "space_group": "P4/nmm", "property": "optical response and colour of a metal", "method": {"name": "r²SCAN", "program": "dft", "known_error": "In our tests on 21 metals, its reflectance near 633 nm missed the measured one by 4 percentage points in the median, but by 19 to 28 in copper, TiN and AuAl₂, and in an earlier test by 38 in VN."}, "notes": ["The spectrum is that of independent particles, without local fields or spin–orbit coupling. The free electrons' damping isn't calculated, but taken as 0.1 eV. The transitions between bands are smeared by 0.1 eV, and their lifetimes, which would smooth peaks and dips, are left out.", "A reflectance is a flat surface's at normal incidence, and the colour is that of its mirror reflection in daylight. They and ε are means over polarisations. The film is free-standing and has that mean ε, and the sunlight is AM1.5G. The sphere is far smaller than the wavelength, and a value for a range is a mean over photon energy.", "r²SCAN puts the filled d bands of Au too high, so any transitions from them begin too low, in a true metal by some tenths of an eV. r²SCAN misplaces the f levels of La, so the transitions from or to them are unreliable.", "The lowest plasmon is taken as the first energy at which ε₁ rises through zero with an ε₂ under 2, or under 5 if that zero is sharp. The strongest peak of energy loss can lie far higher. Over 8 eV ε₁ often grazes zero, so the plasmon can be many eV wide, and another zero could have counted. Its energy hasn't been tested against measurement."], "structure": {"origin_choice": 2, "cell": {"a": 3.675, "c": 8.161}, "sites": [["La", "2c", 0.25, 0.25, 0.1638], ["Au", "2c", 0.25, 0.25, 0.5781], ["N", "2c", 0.25, 0.25, 0.8674]], "relaxed_in": "r²SCAN", "starting_structure": "a calculated one from the Alexandria database"}, "values": {"unscreened_plasma_energy_of_free_electrons_eV": 3.97, "least_unscreened_plasma_energy_over_polarisations_eV": 3.9, "polarisation_of_plasmon_and_onset": "none, as they are those of the mean ε", "lowest_plasmon_eV": 12.4, "interband_onset_eV": 0.45, "reflectance_percent": {"450 nm": 29, "550 nm": 35, "633 nm": 37, "650 nm": 37}, "permittivity_at_633_nm": {"ε1": 6.0, "ε2": 10}, "interband_ε2": {"0.5 eV": 1.6, "0.75 eV": 2.2, "1 eV": 1.9, "1.25 eV": 2.5, "1.5 eV": 4.7, "2 eV": 9.6, "3 eV": 7.3, "5 eV": 7.8}, "colour_CIELAB": {"L*": 65, "a*": 1, "b*": 7, "C*": 8}, "sunlight_absorbed_by_an_opaque_piece_percent": 62, "daylight_through_a_10_nm_film_percent": 46, "width_of_hyperbolic_range_eV": 0.0, "absorption_of_a_small_sphere_in_water_um2_per_um3": {"400 to 700 nm": 15, "700 to 1350 nm": 10}, "mean_interband_ε2_from_800_to_2500_nm": 2.6}, "ground_state": {"method": "r²SCAN", "program": "dft", "energy_above_hull_meV_per_atom": 36, "magnetic_order": "none"}, "notes_on_the_results": {"notes": ["The free electrons' plasma energy is 3.97 eV (3.9 across c and 4.1 along c). The mean ε₁ first rises through zero at 1.09 eV, but with an ε₂ of 3.2 that is too damped to count as a plasmon. With such a loss a zero counts only if its width is under a fifth of its energy, and this one's width is 0.22 eV, which depends on the assumed damping. The lowest zero that is sharp, or has little loss, is the plasmon at 12.40 eV. By axis, the lowest plasmons are: 1.06 eV across c and none under 8 eV (a zero at 1.16 eV is too damped) along c.", "Up to 8 eV, the mean ε₂ of the transitions between bands has local peaks of 9.9 at 1.9 eV, 8.0 at 3.3 eV and 8.0 at 4.9 eV. It first reaches 1 at 0.45 eV. A clear window, in which it stays under 1 just above the plasmon, is looked for only where the plasmon lies under 5 eV.", "At 633 nm, depending on the polarisation, it reflects 41% across c and 31% along c, a contrast of 10 points.", "Between 0.5 and 5 eV, a small sphere of it in water absorbs with its most prominent peak at 0.97 eV, where its cross-section for each volume is 31 μm² per μm³ and ε is −3.1 + 2.6i for the polarisation that absorbs most. By 5 eV that cross-section has risen further, to 39. The sphere's plasmon needs ε₁ near −3.5 and a small ε₂.", "From 6.53 eV to 7.75 eV, ε₁ is negative for one polarisation and positive for another, and that is the widest of several such stretches. But to count as hyperbolic it has to be larger in size than ε₂ in both, and no such range is 0.05 eV wide. Within that stretch it comes nearest at 7.40 eV, where ε is 1.9 + 7.1i across c and −1.0 + 5.1i along c."]}, "run_times": {"this_property": ["r²SCAN single point with independent-particle optics (6 atoms, 576 k-points, 93 bands, k·p interpolation between the k-points): 80 s on 4 vCPUs (Intel Xeon)."]}}